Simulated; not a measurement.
{"formula": "Ti3Co2Cu", "space_group": "P4/mmm", "property": "magnetic ground state among collinear orders", "method": {"name": "r²SCAN", "program": "dft", "known_error": "On metals of V to Ni other than oxides and halides in our tests, it told rightly whether a magnet has a net moment or is an antiferromagnet in 82 of 96, made strong magnets' net moments 14% too large on average, and gave moments to 13 of 22 that have no magnetic order. Its competing phases and elements may have used any of our builds. Put on one zero, their energies agreed within 0.13 meV per atom in nine of ten, but about one magnetic run in fifty ended in another state."}, "notes": ["The moments are spins alone, and a site's is that within a sphere whose radius is about 0.4 of its atom's shortest bond.", "A label such as Ti1 counts that element's sites, in the structure's order.", "The polarisation is averaged over about 0.1 eV.", "Moments that are too large can reverse the polarisation's sign, as they do in iron.", "r²SCAN puts the magnetic metals Cr, Fe and Co too low in energy beside many of their compounds, so one that has been made can seem unstable, most of all where that element is among its competing phases.", "In our tests r²SCAN made most magnetic metals' net moments too large, a few by over half. A weak moment can be several times too large, and even a large one may not be real."], "caution": "Some of these results are doubtful; see the notes after them.", "values": {"magnetic_order": "ferromagnetic", "kind_of_order_is_decided_in_this_method": true, "net_moment_μB_per_formula_unit": 1.0, "magnetisation_T": 0.14, "site_moments_μB": {"Ti1": -0.31, "Ti2": -0.42, "Co": 1.47, "Cu": -0.09}, "spin_polarisation_at_fermi_level_percent": 39, "list_of_orders": [{"order": "parallel spins", "energy_meV_per_magnetic_atom": 0}, {"order": "spins opposed in none of the Co–Co pairs at 3.01 Å, none at 4.26 Å and all at 6.05 Å", "energy_meV_per_magnetic_atom": 23}, {"order": "spins opposed in 1/5 of the Co–Co pairs at 3.01 Å, half at 4.26 Å and none at 6.05 Å", "energy_meV_per_magnetic_atom": 37}, {"order": "spins opposed in 1/5 of the Co–Co pairs at 3.01 Å, 3/8 at 4.26 Å and none at 6.05 Å", "energy_meV_per_magnetic_atom": 45}, {"order": "spins opposed in all of the Co–Co pairs at 3.01 Å, none at 4.26 Å and all at 6.05 Å", "energy_meV_per_magnetic_atom": 151}]}, "structure": {"cell": {"a": 3.015, "c": 9.049}, "sites": [["Ti", "1a", 0, 0, 0], ["Ti", "2g", 0, 0, 0.3276], ["Co", "2h", 0.5, 0.5, 0.1659], ["Cu", "1d", 0.5, 0.5, 0.5]], "relaxed_in": "r²SCAN", "starting_structure": "a calculated one from the Alexandria database"}, "ground_state": {"method": "r²SCAN", "program": "dft", "energy_above_hull_meV_per_atom": 37}, "notes_on_the_results": {"notes": ["By their coarse meshes of k-points, the list's energies can be several meV off.", "The opposed moments on Ti are too small to count in the order's name, and over 0.5 μB they would make it ferrimagnetic.", "This is the lowest state found from 15 collinear starts. The list's distances and energies, per Co, are from rougher runs with fewer k-points, on the structure relaxed from parallel spins. With the two compared states relaxed and with the full k-points, the best other state lies 20 meV per Co higher. The list leaves out further states, from +53 up."]}}